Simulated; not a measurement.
{"formula": "RbMoCl6", "space_group": "Cm", "property": "effective masses", "method": {"name": "r²SCAN+U+rVV10 without spin–orbit coupling or phonons, as the bare bands' conductivity masses, averaged over each edge's carriers at 300 K", "program": "The DFT code and BoltzTraP2 26.3.1"}, "notes": ["A carrier's mass is the harmonic mean over directions.", "The distance to the next band is the least at one k-point, among the states within 0.1 eV of the edge.", "The masses are averaged over magnetic domains.", "The moments are held in their order, which a real crystal may have lost at 300 K. Another order, even of nearly the same energy, can halve or double a heavy mass.", "Values are capped at 50 mₑ. A heavier mass is only rough, and the interpolation's noise can make it far too light.", "These masses can depend strongly on the U, and with the same U two codes differed by a quarter in one of our tests. Real carriers in such a crystal may hop as small polarons, which are left out.", "The remaining notes are on the crystal's structure and ground state.", "r²SCAN+U+rVV10 can choose the wrong magnetic order, or give one to a crystal that really has none.", "With a U, an order of the d orbitals can distort a crystal far more than it really does."], "caution": "Some of these results are doubtful; see the notes after them.", "structure": {"cell": {"a": 11.156, "b": 7.213, "c": 8.031, "beta": 133.89}, "sites": [["Rb", "2a", 0, 0, 0], ["Mo", "2a", 0.4746, 0, 0.6907], ["Cl", "2a", 0.45, 0, 0.3837], ["Cl", "2a", 0.4998, 0, 0.0023], ["Cl", "4b", 0.1813, 0.2675, 0.8745], ["Cl", "4b", 0.2678, 0.2317, 0.5133]], "relaxed_in": "r²SCAN+U+rVV10 (U = 2.7 eV on Mo)", "starting_structure": "a calculated one, made by putting other elements into a structure from the Materials Project or the Crystallography Open Database and relaxing it with the learned potential PET-OMat"}, "values": {"electron_mass_mₑ": 2.9, "electron_masses_by_direction_mₑ": {"at 4° from the normal to the ab plane": 2.1, "along b": 3.4, "at 4° from a": 3.5}, "electron_density_of_states_mass_mₑ": 6.9, "effective_density_of_conduction_states_at_300_K_per_cm3": 4.6e+20, "distance_to_the_next_conduction_band_of_its_spin_eV": 0.01, "hole_mass_mₑ": 15, "hole_masses_by_direction_mₑ": {"at 3° from the normal to the bc plane": 9.8, "along b": 12, "at 3° from c": "over 50"}, "hole_density_of_states_mass_mₑ": 13, "effective_density_of_valence_states_at_300_K_per_cm3": 1.1e+21, "distance_to_the_next_valence_band_of_its_spin_eV": 0.35}, "ground_state": {"method": "r²SCAN+U+rVV10", "program": "dft", "energy_above_hull_meV_per_atom": 28, "magnetic_order": "antiferromagnetic"}, "notes_on_the_results": {"notes": ["Holes: 9.80 mₑ at 3° from the normal to the bc plane, 11.7 along b and 61 at 3° from c, with a harmonic mean of 14.7. Their density-of-states mass, with all bands and valleys, is 12.7 mₑ. At the edge's own wavevector, the next band of its spin lies 0.50 eV lower. Among the states within 0.1 eV of the edge, that vertical distance falls to about 0.35 eV.", "The magnetic cell is twice as large as the crystal's primitive cell. That folds the bands, so the next band can be the same one, brought from another wavevector.", "The remaining notes are on the crystal's structure and ground state.", "The crystal's relaxation began in space group F-43m with 8 atoms in the primitive cell, and didn't keep that symmetry.", "Another structure of this formula, one built by analogy with a form of CsWCl₆, in space group C2/c, lies 26 meV per atom below the crystal.", "The gap in r²SCAN+U+rVV10 may be too narrow, but a U on Mo or W can also open a gap in a crystal that is really a metal."], "on_the_method": {"known_error": "We have no test on magnets or on bands as narrow as its holes', whose masses depend strongly on the functional and the U, and whose real carriers often hop as small polarons."}}, "run_times": {"this_property": ["r²SCAN+U+rVV10 single point with band energies, 6 runs (16 atoms, 90 k-points, spin-polarised): from 51 s (bands at 288 k-points) to 3.6 min (bands at 320 k-points) on 16 vCPUs, summing to 12 min.", "BoltzTraP2, band interpolation and Boltzmann transport (16 atoms, 12 bands, 580 irreducible k-points): 7 s on 4 vCPUs (Intel Xeon).", "Together these used 3.2 vCPU-hours."]}}